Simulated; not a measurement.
{"formula": "TlLaO", "space_group": "P4/nmm", "property": "relaxed structure and formation energy", "method": {"name": "r²SCAN", "program": "our DFT code", "known_error": "On oxides and halides in our tests, it missed measured formation enthalpies by 0.07 eV per atom and volumes by 1% on average. Its competing phases and elements may have used any of our builds. Put on one zero, their energies agreed within 0.13 meV per atom in nine of ten, but about one magnetic run in fifty ended in another state."}, "notes": ["A learned potential took the relaxation's first steps, and DFT finished it. No distortion of lower symmetry was looked for, except any that an order of spins or orbitals brings, so the crystal may be unstable against one.", "The values with spin–orbit coupling rest on a further run, with no atom moved. All the others leave it out. In our tests on six compounds, our DFT code and VASP differed by 0.01 eV per atom on average in the coupling's effect on the formation energy.", "The hull is built from a list of measured and predicted phases of these elements, in the same method. Most of those were relaxed by a learned potential and then loosely by DFT, which in a few left the potential's cell as it was.", "Without spin–orbit coupling, which lowers free atoms of Tl, Pb, Bi and Po, the cohesive energy is too high.", "The states at the Fermi level are averaged over about 0.1 eV.", "Our list of phases has no other structure of this formula, so none was compared."], "structure": {"origin_choice": 2, "cell": {"a": 4.082, "c": 8.629}, "sites": [["Tl", "2c", 0.25, 0.25, 0.4074], ["La", "2c", 0.25, 0.25, 0.8598], ["O", "2a", 0.75, 0.25, 0]], "relaxed_in": "r²SCAN", "before_relaxation": {"source": "a guess, made by putting other elements into another crystal's structure, and relaxing or resizing it with learned potentials", "space_group": "P4/nmm", "origin_choice": 2, "cell": {"a": 4.085, "c": 8.589}, "sites": [["Tl", "2c", 0.25, 0.25, 0.4049], ["La", "2c", 0.25, 0.25, 0.8595], ["O", "2a", 0.75, 0.25, 0]]}}, "values": {"formation_energy_eV_per_atom": -2.256, "energy_above_hull_meV_per_atom": 0, "cohesive_energy_eV_per_atom": 5.21, "band_gap_eV": 0.0, "states_at_fermi_level_per_eV_per_atom": 0.43, "unenhanced_sommerfeld_coefficient_mJ_per_K2_per_mol_of_atoms": 1.0, "density_g_per_cm3": 8.3, "volume_Å3_per_atom": 23.97, "magnetic_order": "none", "formation_energy_with_spin_orbit_eV_per_atom": -2.293, "band_gap_with_spin_orbit_eV": 0.0, "states_at_fermi_level_with_spin_orbit_per_eV_per_atom": 0.4, "dimensions_of_bonding": 3, "is_polar": false, "nearest_neighbours_Å": {"La–O": 2.37, "Tl–Tl": 3.3}, "neighbours": {"Tl": "4 Tl at 3.30 Å and 5 La (4 at 3.69 and 1 at 3.90 Å)", "La": "4 O at 2.37 Å, 5 Tl (4 at 3.69 and 1 at 3.90 Å) and 4 La at 3.77 Å", "O": "4 La at 2.37 Å [OLa₄ tetrahedron, angles 105 to 119°]"}, "lowest_mixture_of_other_formulas": [{"formula": "La2O3", "space_group": "P-3m1", "share_of_atoms": 0.556, "formation_energy_eV_per_atom": -3.683, "structure_is_from": "the Materials Project"}, {"formula": "LaTl3", "space_group": "Pm-3m", "share_of_atoms": 0.444, "formation_energy_eV_per_atom": -0.429, "structure_is_from": "the Materials Project"}], "energy_above_that_mixture_meV_per_atom": -20}, "notes_on_the_results": {"notes": ["Through its 4 O, La shares edges with 4 La, and corners with 4 La (La–O–La 119°). That count leaves out Tl.", "The formation energy is relative to hcp Tl, double hcp La and O₂ molecules.", "The relaxed crystal is itself among the listed phases, one built by analogy with a form of TlAcO.", "No lower state came from starting with parallel or opposed spins."]}, "run_times": {"relaxation_and_ground_state": ["The learned potential PET-MAD, first guess at the structure, which DFT may not use (6 atoms): 8 s on 4 vCPUs (AMD EPYC).", "Our DFT code, r²SCAN single point, 11 runs: from 7 s (6 atoms, 216 k-points, light settings) to 27 s (12 atoms, 108 k-points, spin-polarised, light settings) on 4 vCPUs (Intel Xeon), summing to 3.0 min.", "Our DFT code, r²SCAN single point (12 atoms, 108 k-points, spin-polarised, light settings): 9 s on 16 vCPUs (Intel Xeon).", "Our DFT code, r²SCAN relaxation (6 atoms, 294 k-points, 5 steps): 15 s on 4 vCPUs (Intel Xeon).", "Our DFT code, r²SCAN single point with band energies (6 atoms, 294 k-points, bands at 160 k-points): 13 s on 4 vCPUs (Intel Xeon).", "Our DFT code, r²SCAN single point with density of states (6 atoms, 128 k-points, 1,024-point k-mesh for the density of states): 17 s on 4 vCPUs (Intel Xeon).", "Our DFT code, r²SCAN+SOC single point with density of states (6 atoms, 128 k-points, 1,024-point k-mesh for the density of states): 13 s on 16 vCPUs (Intel Xeon).", "Together these used 21 vCPU-minutes."]}}